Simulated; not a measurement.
{"formula": "Ca2RuSn3", "space_group": "P6_3/mmc", "property": "relaxed structure and formation energy", "method": {"name": "r²SCAN", "program": "dft", "known_error": "On alloys and other crystals with few anions or none in our tests, it missed measured formation enthalpies by 0.05 eV per atom and volumes by 1.5% on average. Its competing phases and elements may have used any of our builds. Put on one zero, their energies agreed within 0.13 meV per atom in nine of ten, but about one magnetic run in fifty ended in another state."}, "notes": ["A learned potential took the relaxation's first steps, and DFT finished it. No distortion of lower symmetry was looked for, except any that an order of spins or orbitals brings, so the crystal may be unstable against one.", "The values with spin–orbit coupling rest on a further run, with no atom moved. All the others leave it out.", "The hull is built from a list of measured and predicted phases of these elements, in the same method. Most of those were relaxed by a learned potential and then loosely by DFT, which in a few left the potential's cell as it was.", "In our tests the cohesive energies of 22 transition metals missed by 0.4 eV per atom on average, and a compound carries its elements' errors in proportion.", "The formation energy is relative to fcc Ca, hcp Ru and grey Sn.", "Our list of phases has no other structure of this formula, so none was compared.", "r²SCAN puts grey tin, the reference for Sn, about 0.1 eV per atom too far below white tin, the metal (against the real difference in Mehl et al., arXiv:2010.07168). So a metal's formation energy can be about 0.1 eV too high for each Sn atom, as our fit to measured intermetallics also finds, with a wide scatter. That changes its energy above the hull only where elemental Sn is a competing phase."], "caution": "Some of these results are doubtful; see the notes after them.", "structure": {"cell": {"a": 6.047, "c": 8.839}, "sites": [["Ca", "4f", "1/3", "2/3", 0.054], ["Ru", "2a", 0, 0, 0], ["Sn", "6h", 0.834, 0.668, 0.25]], "relaxed_in": "r²SCAN", "before_relaxation": {"source": "a calculated one from the Alexandria database", "space_group": "P6_3/mmc", "cell": {"a": 6.086, "c": 8.891}, "sites": [["Ca", "4f", "1/3", "2/3", 0.0535], ["Ru", "2a", 0, 0, 0], ["Sn", "6h", 0.8339, 0.6678, 0.25]]}}, "values": {"formation_energy_eV_per_atom": -0.477, "energy_above_hull_meV_per_atom": 71, "cohesive_energy_eV_per_atom": 3.85, "band_gap_eV": 0.0, "states_at_fermi_level_per_eV_per_atom": 0.14, "unenhanced_sommerfeld_coefficient_mJ_per_K2_per_mol_of_atoms": 0.34, "density_g_per_cm3": 6.38, "volume_Å3_per_atom": 23.32, "magnetic_order": "none", "formation_energy_with_spin_orbit_eV_per_atom": -0.476, "band_gap_with_spin_orbit_eV": 0.0, "states_at_fermi_level_with_spin_orbit_per_eV_per_atom": 0.13, "dimensions_of_bonding": 3, "is_polar": false, "nearest_neighbours_Å": {"Ru–Sn": 2.81, "Ca–Sn": 3.21}, "neighbours": {"Ca": "9 Sn (3 at 3.21 and 6 at 3.48 Å), 4 Ca (1 at 3.46 and 3 at 3.62 Å) and 3 Ru at 3.52 Å", "Ru": "6 Sn at 2.81 Å and 6 Ca at 3.52 Å", "Sn": "2 Ru at 2.81 Å, 4 Sn (2 at 3.01 and 2 at 3.03 Å) and 6 Ca (2 at 3.21 and 4 at 3.48 Å) [icosahedron]"}, "lowest_mixture_of_other_formulas": [{"formula": "CaSn", "space_group": "Cmcm", "share_of_atoms": 0.6, "formation_energy_eV_per_atom": -0.75, "structure_is_from": "the Materials Project"}, {"formula": "CaRu4Sn6", "space_group": "I-42m", "share_of_atoms": 0.367, "formation_energy_eV_per_atom": -0.266, "structure_is_from": "OQMD"}, {"formula": "Ru", "share_of_atoms": 0.033}], "energy_above_that_mixture_meV_per_atom": 71}, "notes_on_the_results": {"notes": ["The states at the Fermi level are averaged over about 0.1 eV. Its bands overlap so little that this average may be what gives it most of them, so they and the Sommerfeld coefficient are only rough.", "No lower state came from starting with parallel or opposed spins.", "It has no gap, as the valence and conduction bands overlap, by at least 0.19 eV.", "With spin–orbit coupling it has no gap, as the valence and conduction bands overlap by at least 0.14 eV. Without it there is none, as they overlap by at least 0.19 eV. The two overlaps come from different k-points, so a change in them needn't all be the coupling's.", "Its bands, in r²SCAN, touch or overlap only slightly, and that functional can close a real gap."]}, "run_times": {"relaxation_and_ground_state": ["The learned potential PET-MAD, first guess at the structure, which DFT may not use (12 atoms): 8 s on 4 vCPUs (AMD EPYC).", "r²SCAN single point, 6 runs (12 atoms): from 9 s (144 k-points, light settings) to 19 s (384 k-points) on 4 vCPUs (AMD EPYC), summing to 85 s.", "r²SCAN single point, 3 runs (24 atoms, 72 k-points, spin-polarised, light settings): 9 to 14 s each on 16 vCPUs (AMD EPYC), summing to 34 s.", "r²SCAN relaxation (12 atoms, 180 k-points, 4 steps): 6 s on 16 vCPUs (AMD EPYC).", "r²SCAN single point with band energies, 2 runs (12 atoms, 245 k-points): 11 s (bands at 252 k-points) and 12 s (bands at 100 k-points) on 16 vCPUs (AMD EPYC).", "r²SCAN single point with band energies (12 atoms, 245 k-points, bands at 25 k-points): 15 s on 4 vCPUs (AMD EPYC).", "r²SCAN single point with density of states (12 atoms, 100 k-points, 800-point k-mesh for the density of states): 26 s on 4 vCPUs (AMD EPYC).", "r²SCAN+SOC single point with density of states (12 atoms, 100 k-points, 800-point k-mesh for the density of states): 1.7 min on 16 vCPUs (AMD EPYC).", "r²SCAN+SOC single point with band energies (12 atoms, 100 k-points, bands at 11 k-points): 13 s on 16 vCPUs (AMD EPYC).", "Together these used 57 vCPU-minutes."]}}